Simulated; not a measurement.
{"step": "SiClCH2CHCH2* → SiCH2CHCH2* + Cl*", "face": "NiSi(010)", "about": "Part of a network of reactions for the thermal atomic layer deposition of NiSi on itself. The slab was cut from the crystal at rev-vdW-DF2's lattice (a = 5.156, b = 3.364, c = 5.600 Å), and is 6.7 Å thick, with its lowest 40% of atoms held and Ni and Si outermost. In rev-vdW-DF2 its surface energy is 16% above that of the lowest face that was tried, (111), at chemical potentials midway between those of the film's equilibria with its two neighbouring solids. In rev-vdW-DF2's tests of this slab with Cl, CO and an adatom, a finer k-mesh than the energies' moved an energy of adsorption by up to 0.01 eV (0.9%), a wider cell (where the site was the same) by 0.05 eV (3.9%), and more held layers by 0.03 eV (2.3%), where the percentages are of those energies' mean size. Large adsorbates in the wide cell also shift the top atoms sideways, by up to 0.5 Å, which those tests don't cover. ", "method": "Plane-wave PAW DFT in our DFT code. rev-vdW-DF2 made the structures and vibrations, from starts that learned potentials proposed, and r²SCAN+rVV10, optB88-vdW and RPBE are single points on those structures. optB88-vdW is close kin to rev-vdW-DF2, so their agreement shows little, and RPBE has no dispersion, so it binds large fragments too weakly. A star marks what is adsorbed. Each fragment is alone in its cell on a clean face, where a film that grows is crowded and rough. Energies are electronic, with no zero-point energy unless they say so. The slab is Ni40Si40, with its lowest 32 atoms held, in a cell of 1.16 nm² by 22.5 Å, with a dipole correction. Its k-mesh is 2×2 shifted for structures and 3×3 shifted for energies, which are extrapolated from a Gaussian smearing of 0.2 eV. Each energy had a search for lower electronic states. rev-vdW-DF2's also tested for a magnet, and the other methods have spin only where it found one. Wavenumbers are with the slab held still, so by the reduced mass the stretch of a bond to one of its atoms is too low, by up to about half where that atom is much the lighter. Reactants and products are each at their lowest found, and apart, from runs that aren't among those timed here. Atoms count as bonded within 1.22 times the sum of their covalent radii plus 0.1 Å, and hollows of different stacking aren't told apart.", "search": "The learned potential PET-MAD began 18 scans and 40 guesses with the bonds half made, and refined the lowest, which it also tried at 24 other places. Another learned potential climbed from 32 copies of the lowest tops. DFT tried 3 of the lowest paths, and a lower one may exist. Moves between sites and conformers are taken to be faster than the step. One calculator jumped between all these structures, which is the likely cause of any warning on its trajectory's energy.", "known_errors": ["Against 15 barriers of small molecules on Ru, Rh, Ir and NiAl, derived from measurements (three are those of functionals that match molecular beams, one of them RPBE), the mean absolute error was 0.41 eV (46% of the mean size) in rev-vdW-DF2, 0.50 (55%) in r²SCAN+rVV10, 0.35 (39%) in optB88-vdW and 0.16 (18%) in RPBE. On average rev-vdW-DF2 put the 7 from the gas 0.56 eV (77%) too low, the 5 splittings on the surface 0.29 eV (31%) too low and the 3 recombinations 0.28 eV (22%) too high. In rev-vdW-DF2, 29 differences between them of over 0.2 eV (0.87 on average) were 58% off, and 86% had the right sign. So rev-vdW-DF2 missed our pass mark (0.2 eV and 25%, with differences under 50% off and 85% right in sign). RPBE met it. Trends between faces are barely tested. No measured case had a halogen, a precursor or a large ligand, or was on Mo or a silicide.", "A random 162 steps were searched again on PET-MAD alone, about three times as hard and from another seed. In rev-vdW-DF2 its top was over 0.1 eV lower (about 14% of a typical barrier) in 24, and that much higher in 11. Only 10 of the lower ones were converged saddles that lead to the products, and those were at most 0.5 eV lower.", "As a test of the program alone, VASP made r²SCAN+rVV10 single points on the same structures for 1099 steps of smaller fragments without spin. Its barriers differed from our DFT code's by a mean 0.004 eV (0.6% of their mean size), and by at most 0.03."], "outcome": "The top is a saddle that was converged on DFT's forces, with a negative curvature along its mode. DFT relaxations from its two sides gave the structures before and after it. Those could stop at 0.05 eV/Å, so either may be a shelf and no true minimum.", "top_above_the_reactants_eV": {"rev-vdW-DF2": 0.3, "r²SCAN+rVV10": 0.3, "optB88-vdW": 0.34, "RPBE": 0.42, "range": "0.12 eV, 35% of their mean size (0.04 eV without RPBE)"}, "reaction_energy_eV": {"rev-vdW-DF2": 0.08, "r²SCAN+rVV10": 0.01, "optB88-vdW": 0.11, "RPBE": 0.15, "range": "0.14 eV, of values near zero (0.10 eV without RPBE)", "signs": "too near zero to tell"}, "rates": {"about": "By transition-state theory, at kT/h over the highest in free energy of the top and the two sides, with no tunnelling, diffusion or count of equivalent paths. Where two fragments meet, a constant is per site, and is to be multiplied by both coverages. The adsorbate's atoms vibrate harmonically on a rigid slab, with imaginary modes and those under 50 cm⁻¹ raised to that, which understates the entropy of what is loosely bound.", "°C": [200, 300, 400], "forward": {"rev-vdW-DF2_zero_point_change_to_the_top_eV": -0.02, "rev-vdW-DF2_prefactor_over_the_top_at_300_°C_per_s": "2.1e+12", "log10_rate_constant_per_s": {"rev-vdW-DF2": [9.3, 9.9, 10.3], "r²SCAN+rVV10": [9.3, 9.9, 10.3], "optB88-vdW": [8.8, 9.5, 9.9], "RPBE": [8.1, 8.8, 9.4], "range": [1.2, 1.1, 0.9], "range_without_RPBE": [0.5, 0.4, 0.4]}}, "backward": {"rev-vdW-DF2_zero_point_change_to_the_top_eV": -0.01, "rev-vdW-DF2_prefactor_over_the_top_at_300_°C_per_s": "1.6e+12", "log10_rate_constant_per_s": {"rev-vdW-DF2": [10.0, 10.4, 10.6], "r²SCAN+rVV10": [9.1, 9.7, 10.1], "optB88-vdW": [9.8, 10.2, 10.5], "RPBE": [9.5, 10.0, 10.3], "range": [0.9, 0.7, 0.5], "range_without_RPBE": [0.9, 0.7, 0.5]}}}, "in_rev-vdW-DF2": {"apart": {"SiClCH2CHCH2*": "C to 1 Si (×2); Si to 1 Ni and 2 Si", "SiCH2CHCH2*": "C to 1 Si (×2); Si to 1 Ni and 2 Si", "Cl*": "Cl to 1 Si"}, "along_the_path": {"before": {"eV_against_the_top_on_the_structures_mesh": -0.31, "parting_Si9–Cl10_Å": 2.11, "bonded": "C to 1 Si (×2); Si to 1 Ni and 2 Si"}, "top": {"eV_against_the_top_on_the_structures_mesh": 0.0, "parting_Si9–Cl10_Å": 2.6, "bonded": "C to 1 Si (×2); Si to 1 Ni and 2 Si; Cl to 1 Si"}, "after": {"eV_against_the_top_on_the_structures_mesh": -0.08, "parting_Si9–Cl10_Å": 3.37, "bonded": "C to 1 Si (×2); Si to 1 Ni and 2 Si; Cl to 1 Si"}}, "at_the_top": {"bonds_to_the_slab_Å": {"C1–Si(s)": [1.97], "C4–Si(s)": [1.96], "Si9–Ni(s)": [2.26], "Si9–Si(s)": [2.37, 2.62], "Cl10–Si(s)": [2.29]}, "own_bonds_Å": {"C1–C4": 1.55, "C4–C6": 1.54, "C6–Si9": 1.94, "Si9–Cl10": 2.6}, "bader_charge_e": -1.41, "bader_charges_e": {"C1": -0.59, "C4": -0.6, "C6": -0.62, "Si9": 1.0, "Cl10": -0.67}, "work_function_eV": {"clean": 5.01, "with_it": 4.57}, "d_band_centre_of_the_bonded_atoms_when_clean_eV": -1.77, "largest_move_of_a_slab_atom_Å": 0.18, "wavenumbers_cm-1": "65i 101 141 164 198 217 272 302 312 343 462 526 625 713 746 867 955 986 995 1033 1105 1165 1308 1380 1390 2758 2923 2948 2978 3010", "structure_Å": "C1 0.00 0.00 1.80; H2 -0.68 -0.24 2.64; H3 0.98 -0.46 2.01; C4 0.11 1.53 1.58; H5 -0.90 1.87 1.26; C6 0.56 2.51 2.69; H7 -0.23 2.71 3.43; H8 1.48 2.19 3.19; Si9 0.94 3.94 1.44; Cl10 0.76 6.43 2.18; Si(s) -0.80 -0.64 0.12; Si(s) 1.22 1.78 -0.01; Si(s) -0.91 4.42 0.04; Ni(s) 2.65 3.57 0.02; Si(s) 1.28 6.98 0.02"}}, "run_times": ["a search for a fragment's poses with the learned potential PET-MAD (90 atoms): 570 s on 16 vCPUs (Intel Xeon).", "a search for a step's saddles with the learned potential PET-MAD (90 atoms): 306 s on 16 vCPUs (AMD EPYC).", "rev-vdW-DF2 search for a saddle and its ends in our DFT code, with the learned potential PET-MAD choosing the steps (90 atoms): 1,043 s on 16 vCPUs (AMD EPYC).", "rev-vdW-DF2 relaxation of a slab in our DFT code (80 atoms): 40 s on 16 vCPUs (Intel Xeon).", "rev-vdW-DF2 single point on a slab in our DFT code, with a search for lower electronic states, 3 runs (80 to 90 atoms): 25 to 378 s each on 16 vCPUs (AMD EPYC, Intel Xeon).", "r²SCAN+rVV10 single point on a slab in our DFT code, with a search for lower electronic states, 2 runs (80 to 90 atoms): 243 to 402 s each on 16 vCPUs (Intel Xeon).", "optB88-vdW single point on a slab in our DFT code, with a search for lower electronic states, 2 runs (80 to 90 atoms): 48 to 189 s each on 16 vCPUs (Intel Xeon).", "RPBE single point on a slab in our DFT code, with a search for lower electronic states, 2 runs (80 to 90 atoms): 28 to 54 s each on 16 vCPUs (AMD EPYC, Intel Xeon).", "searches for saddles and their ends with a learned potential, and not DFT (90 atoms): 18 s on one shared H100.", "rev-vdW-DF2 force constants of an adsorbate by finite differences in our DFT code, 2 runs (90 atoms): 1,205 to 1,887 s each on 16 vCPUs (Intel Xeon)."]}